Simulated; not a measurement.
{"formula": "Ag3BiCl7", "space_group": "Cm", "property": "band gap", "method": {"name": "HSE06, without phonons or spin–orbit coupling, but for the values that name the coupling", "program": "dft", "known_error": "We have no test on such magnets, and in our tests on 44 magnetic insulators of 3d metals HSE06 missed the measured gap by 0.7 eV on average."}, "notes": ["Whether the gap is direct is judged in the zone of the magnetic cell, which is twice as large as the crystal's primitive cell and folds its bands.", "That is with the moments along c, and is only an estimate, since a magnet's band edges may be other states in the two methods.", "The remaining notes are on the crystal's structure and ground state.", "r²SCAN+rVV10 can choose the wrong magnetic order, or give one to a crystal that really has none."], "caution": "The crystal's structure or ground state is in some doubt; see the notes after the results.", "structure": {"cell": {"a": 11.198, "b": 7.944, "c": 7.289, "beta": 118.76}, "sites": [["Ag", "2a", 0, 0, 0], ["Ag", "4b", 0.0966, 0.2991, 0.6305], ["Bi", "2a", 0.4585, 0, 0.0321], ["Cl", "2a", 0.1725, 0, 0.8149], ["Cl", "2a", 0.4036, 0, 0.3653], ["Cl", "2a", 0.6835, 0, 0.966], ["Cl", "4b", 0.0924, 0.2201, 0.2745], ["Cl", "4b", 0.3826, 0.2692, 0.7423]], "relaxed_in": "r²SCAN+rVV10", "starting_structure": "a calculated one from the Alexandria database"}, "values": {"band_gap_eV": 0.89, "gap_type": "direct", "least_direct_gap_eV": 0.89, "band_gap_with_spin_orbit_eV": 0.87, "sizes_of_the_largest_moments_within_atomic_spheres_μB": {"Ag": 0.35, "Cl": 0.12}}, "ground_state": {"method": "r²SCAN+rVV10", "program": "dft", "energy_above_hull_meV_per_atom": 55, "band_gap_eV": 0.33, "band_gap_with_spin_orbit_eV": 0.31, "magnetic_order": "antiferromagnetic"}, "notes_on_the_results": {"notes": ["The gap with spin–orbit coupling is HSE06's, less the 0.02 eV that the coupling takes from the gap in r²SCAN+rVV10 on this structure.", "The coupling changes the ground state's gap by at most a third, and on average narrows its direct gaps by under a third of the least one, so the bands are taken not to be inverted by it.", "The remaining notes are on the crystal's structure and ground state.", "The crystal's relaxation moved far from the starting structure.", "The crystal's strongest bonds, judged by their lengths, formed layers before its relaxation, and now form a three-dimensional network."]}, "run_times": {"this_property": ["HSE06 single point with band energies (22 atoms, 16 k-points, bands at 4 k-points, spin-polarised): 3.0 min on 16 vCPUs (Intel Xeon).", "PBEsol+U single point (22 atoms, 9 k-points, spin-polarised): 23 s on 4 vCPUs (Intel Xeon).", "HSE06 single point (22 atoms, 16 k-points, spin-polarised): 2.2 min on 16 vCPUs (Intel Xeon).", "Together these used 84 vCPU-minutes."]}}